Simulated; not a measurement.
{"formula": "Ag2MnTi2S6", "space_group": "P-31m", "property": "band gap", "method": {"name": "HSE06, without phonons or spin–orbit coupling", "program": "dft", "known_error": "In our tests on 44 magnetic insulators of 3d metals, HSE06 missed the measured gap, mostly an edge of absorption, by 0.7 eV on average, and was usually too wide."}, "notes": ["Whether the gap is direct is judged in the zone of the magnetic cell, which is twice as large as the crystal's primitive cell and folds its bands.", "HSE06 can hold up moments and open a false gap in a compound that is really a metal, as many with one d electron or a mixed valence are.", "The remaining notes are on the crystal's structure and ground state.", "r²SCAN can choose the wrong magnetic order, or give one to a crystal that really has none."], "caution": "The crystal's structure or ground state is in some doubt; see the notes after the results.", "values": {"band_gap_eV": 0.97, "gap_type": "indirect", "least_direct_gap_eV": 1.26}, "structure": {"cell": {"a": 6.156, "c": 6.41}, "sites": [["Ag", "2c", "1/3", "2/3", 0], ["Mn", "1b", 0, 0, 0.5], ["Ti", "2d", "1/3", "2/3", 0.5], ["S", "6k", 0.3399, 0, 0.2846]], "relaxed_in": "r²SCAN", "starting_structure": "a calculated one from the Alexandria database"}, "ground_state": {"method": "r²SCAN", "program": "dft", "energy_above_hull_meV_per_atom": 30, "band_gap_eV": 0.29, "magnetic_order": "antiferromagnetic"}, "notes_on_the_results": {"notes": ["The remaining notes are on the crystal's structure and ground state.", "The crystal's relaxation moved far from the starting structure.", "The crystal's relaxation began in space group C2/m with 11 atoms in the primitive cell, and ended within 0.03 Å of the higher symmetry of space group P-31m.", "Calculated moments can open a gap as narrow as this crystal's in one that is really a metal, as r²SCAN's do in TaSe₂, though a real gap may also be wider."]}, "run_times": {"this_property": ["HSE06 single point with band energies (22 atoms, 24 k-points, bands at 7 k-points, spin-polarised): 1.8 min on 16 vCPUs (AMD EPYC).", "PBEsol+U single point (22 atoms, 9 k-points, spin-polarised): 12 s on 4 vCPUs (AMD EPYC).", "HSE06 single point (22 atoms, 24 k-points, spin-polarised): 7.4 min on 16 vCPUs (AMD EPYC).", "Together these used 2.5 vCPU-hours."]}}